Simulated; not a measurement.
{"material": "amorphous Sc₀.₆Zr₀.₄O₁.₇ on 4H-SiC", "family": "amorphous insulators on GaN and silicon carbide", "design": {"channel": "4H-SiC", "host": "Sc", "guest": "Zr", "share": 0.4, "nitrogen": 0}, "what": "one periodic stack of partly crystallised Sc₀.₆Zr₀.₄O₁.₇ and 4H-SiC(0001), with two interfaces", "formula": "Sc22Zr15C120H24O75Si120", "method": "Quenched from the melt with the learned potential PET-MAD, and partly relaxed in r²SCAN with the channel's inner planes held. The barriers use this stack's line-up, HSE06 edges for the channel, and dielectric-dependent PBE0 edges for the vibrating glass. The channel is two mirrored halves, whose backs are capped with hydrogen and face each other across a gap.", "check_against_measurements": {"summary": "Barriers for holes were compared with 18 photoemission values from three groups, mostly of simple oxides on GaN. A change of insulator within one group's values was 0.63 eV off, against 1.03 eV for predicting no change, but among the metal oxides alone it was hardly better than predicting no change. Barriers for electrons failed the same check (1.6 eV off, no better than no change), and oxynitrides, the interface's own dipole and the other properties are unchecked.", "properties": {"barrier for holes": {"bar": "missed, with an error in a change of 0.63 eV, where 0.5 was allowed and predicting no change gives 1.03", "least_change_taken_as_resolved": "0.65 eV"}}, "failed": {"barrier for electrons": "an error in a change of 1.63 eV, against a bar of 0.50 and 1.60 for predicting no change"}}, "known_limit": "Against 12 measured cases on GaN and SiC, ten of this method's conduction edges were within about 0.8 eV, as often high as low. MgO's was about 3 eV too low, and that of an oxide of Al and Ti 1.5 eV too high. So a change in the barrier for electrons between insulators was no better than predicting none.", "caveats": ["By our own rule, a cell is partly crystallised if its cations' strongest Bragg peak is over half a perfect crystal's. Glassy ones have 0.15 to 0.4 of it, and some lie between.", "The hybrid's gaps of these glasses can miss those of real films by about 2 eV either way. Silica's is 9.9 eV against a measured 8.9 (Afanas'ev and Stesmans, 2000), and MgO's barriers on GaN are 2.3 eV for holes and 0.1 for electrons, against a measured 1.2 and 2.8 (Supardan and colleagues, 2019)."], "quench_ps": 13.8, "partly_crystallised": true, "strongest_bragg_peak_of_the_cations": 0.52, "barriers_ev": {"electrons": 0.255, "holes": 2.243}, "r2scan_gap_at_one_k_point_ev": 2.495, "largest_force_left_ev_angstrom": 0.111, "structure_from_learned_potential": {"lattice_angstrom": [[9.228, 5.328, 0.0], [-9.228, 5.328, 0.0], [0.0, 0.0, 43.772]], "sites_fractional": [["Si", 0.999, 0.5049, 0.6288], ["Si", 0.1649, 0.8387, 0.6262], ["Si", 0.9994, 0.0111, 0.6247], ["Si", 0.1693, 0.3395, 0.6248], ["Si", 0.3313, 0.6694, 0.6286], ["Si", 0.3303, 0.1713, 0.6242], ["Si", 0.5064, 0.5094, 0.6241], ["Si", 0.6648, 0.8428, 0.6283], ["Si", 0.4962, 0.0072, 0.6266], ["Si", 0.6696, 0.3423, 0.6264], ["Si", 0.8343, 0.6771, 0.6273], ["Si", 0.8312, 0.1712, 0.6278], ["C", 0.1659, 0.67, 0.6133], ["C", 0.3309, 0.0037, 0.6112], ["C", 0.1663, 0.1733, 0.6102], ["C", 0.3358, 0.5067, 0.6119], ["C", 0.4961, 0.8375, 0.6133], ["C", 0.5019, 0.3388, 0.6114], ["C", 0.6702, 0.6777, 0.6118], ["C", 0.8305, 0.0062, 0.612], ["C", 0.6667, 0.1727, 0.6126], ["C", 0.8351, 0.5086, 0.6128], ["C", 0.9999, 0.8411, 0.6121], ["C", 0.999, 0.3376, 0.6131], ["Si", 0.1666, 0.667, 0.5694], ["Si", 0.3329, 0.0001, 0.5684], ["Si", 0.1664, 0.1677, 0.5678], ["Si", 0.3337, 0.5017, 0.5686], ["Si", 0.4989, 0.8336, 0.5695], ["Si", 0.5007, 0.3342, 0.5683], ["Si", 0.6678, 0.6693, 0.5687], ["Si", 0.8322, 0.0009, 0.5689], ["Si", 0.6669, 0.1675, 0.569], ["Si", 0.8338, 0.5017, 0.5692], ["Si", 0.9997, 0.8343, 0.5688], ["Si", 0.9992, 0.3338, 0.5692], ["C", 0.1667, 0.5, 0.5543], ["C", 0.3333, 0.8333, 0.5543], ["C", 0.1667, 1.0, 0.5543], ["C", 0.3333, 0.3333, 0.5543], ["C", 0.5, 0.6667, 0.5543], ["C", 0.5, 0.1667, 0.5543], ["C", 0.6667, 0.5, 0.5543], ["C", 0.8333, 0.8333, 0.5543], ["C", 0.6667, 1.0, 0.5543], ["C", 0.8333, 0.3333, 0.5543], ["C", 0.0, 0.6667, 0.5543], ["C", 0.0, 0.1667, 0.5543], ["Si", 0.1667, 0.5, 0.511], ["Si", 0.3333, 0.8333, 0.511], ["Si", 0.1667, 1.0, 0.511], ["Si", 0.3333, 0.3333, 0.511], ["Si", 0.5, 0.6667, 0.511], ["Si", 0.5, 0.1667, 0.511], ["Si", 0.6667, 0.5, 0.511], ["Si", 0.8333, 0.8333, 0.511], ["Si", 0.6667, 1.0, 0.511], ["Si", 0.8333, 0.3333, 0.511], ["Si", 0.0, 0.6667, 0.511], ["Si", 0.0, 0.1667, 0.511], ["C", 0.1667, 0.6667, 0.4966], ["C", 0.3333, 0.0, 0.4966], ["C", 0.1667, 0.1667, 0.4966], ["C", 0.3333, 0.5, 0.4966], ["C", 0.5, 0.8333, 0.4966], ["C", 0.5, 0.3333, 0.4966], ["C", 0.6667, 0.6667, 0.4966], ["C", 0.8333, 0.0, 0.4966], ["C", 0.6667, 0.1667, 0.4966], ["C", 0.8333, 0.5, 0.4966], ["C", 0.0, 0.8333, 0.4966], ["C", 0.0, 0.3333, 0.4966], ["Si", 0.1667, 0.6667, 0.4535], ["Si", 0.3333, 0.0, 0.4535], ["Si", 0.1667, 0.1667, 0.4535], ["Si", 0.3333, 0.5, 0.4535], ["Si", 0.5, 0.8333, 0.4535], ["Si", 0.5, 0.3333, 0.4535], ["Si", 0.6667, 0.6667, 0.4535], ["Si", 0.8333, 0.0, 0.4535], ["Si", 0.6667, 0.1667, 0.4535], ["Si", 0.8333, 0.5, 0.4535], ["Si", 0.0, 0.8333, 0.4535], ["Si", 0.0, 0.3333, 0.4535], ["C", 1.0, 0.5, 0.4392], ["C", 0.1667, 0.8333, 0.4392], ["C", 0.0, 0.0, 0.4392], ["C", 0.1667, 0.3333, 0.4392], ["C", 0.3333, 0.6667, 0.4392], ["C", 0.3333, 0.1667, 0.4392], ["C", 0.5, 0.5, 0.4392], ["C", 0.6667, 0.8333, 0.4392], ["C", 0.5, 1.0, 0.4392], ["C", 0.6667, 0.3333, 0.4392], ["C", 0.8333, 0.6667, 0.4392], ["C", 0.8333, 0.1667, 0.4392], ["Si", 1.0, 0.5, 0.396], ["Si", 0.1667, 0.8333, 0.396], ["Si", 0.0, 0.0, 0.396], ["Si", 0.1667, 0.3333, 0.396], ["Si", 0.3333, 0.6667, 0.396], ["Si", 0.3333, 0.1667, 0.396], ["Si", 0.5, 0.5, 0.396], ["Si", 0.6667, 0.8333, 0.396], ["Si", 0.5, 1.0, 0.396], ["Si", 0.6667, 0.3333, 0.396], ["Si", 0.8333, 0.6667, 0.396], ["Si", 0.8333, 0.1667, 0.396], ["C", 0.1667, 0.6667, 0.3816], ["C", 0.3333, 0.0, 0.3816], ["C", 0.1667, 0.1667, 0.3816], ["C", 0.3333, 0.5, 0.3816], ["C", 0.5, 0.8333, 0.3816], ["C", 0.5, 0.3333, 0.3816], ["C", 0.6667, 0.6667, 0.3816], ["C", 0.8333, 0.0, 0.3816], ["C", 0.6667, 0.1667, 0.3816], ["C", 0.8333, 0.5, 0.3816], ["C", 0.0, 0.8333, 0.3816], ["C", 0.0, 0.3333, 0.3816], ["H", 0.1667, 0.6667, 0.3571], ["H", 0.3333, 0.0, 0.3571], ["H", 0.1667, 0.1667, 0.3571], ["H", 0.3333, 0.5, 0.3571], ["H", 0.5, 0.8333, 0.3571], ["H", 0.5, 0.3333, 0.3571], ["H", 0.6667, 0.6667, 0.3571], ["H", 0.8333, 0.0, 0.3571], ["H", 0.6667, 0.1667, 0.3571], ["H", 0.8333, 0.5, 0.3571], ["H", 0.0, 0.8333, 0.3571], ["H", 0.0, 0.3333, 0.3571], ["Si", 0.999, 0.4935, 0.9999], ["Si", 0.1684, 0.8313, 0.9993], ["Si", 0.0013, 0.9978, 0.0001], ["Si", 0.1722, 0.3367, 0.9991], ["Si", 0.3351, 0.6673, 0.0004], ["Si", 0.3304, 0.1591, 0.9994], ["Si", 0.4982, 0.4939, 0.9978], ["Si", 0.6653, 0.8273, 0.9999], ["Si", 0.5031, 0.9976, 0.0017], ["Si", 0.6681, 0.3302, 0.0005], ["Si", 0.8348, 0.6629, 0.9995], ["Si", 0.8361, 0.1609, 0.9993], ["C", 0.1652, 0.6631, 0.0136], ["C", 0.3337, 0.9969, 0.0147], ["C", 0.1679, 0.1666, 0.0135], ["C", 0.3366, 0.5003, 0.0141], ["C", 0.5016, 0.8308, 0.0152], ["C", 0.4984, 0.3281, 0.0133], ["C", 0.6659, 0.6603, 0.0132], ["C", 0.8334, 0.9952, 0.0143], ["C", 0.6713, 0.1654, 0.0141], ["C", 0.8344, 0.4969, 0.0146], ["C", 0.0014, 0.8312, 0.0137], ["C", 0.0018, 0.3292, 0.0139], ["Si", 0.1662, 0.6661, 0.0572], ["Si", 0.3331, 0.9996, 0.0576], ["Si", 0.167, 0.167, 0.0571], ["Si", 0.3342, 0.5, 0.0572], ["Si", 0.5003, 0.8326, 0.0578], ["Si", 0.4995, 0.3326, 0.057], ["Si", 0.6661, 0.6652, 0.0569], ["Si", 0.8333, 0.9992, 0.0574], ["Si", 0.6679, 0.1668, 0.0575], ["Si", 0.8336, 0.4996, 0.0575], ["Si", 0.0001, 0.8329, 0.0572], ["Si", 0.0003, 0.3326, 0.0573], ["C", 0.1667, 0.5, 0.0718], ["C", 0.3333, 0.8333, 0.0718], ["C", 0.1667, 1.0, 0.0718], ["C", 0.3333, 0.3333, 0.0718], ["C", 0.5, 0.6667, 0.0718], ["C", 0.5, 0.1667, 0.0718], ["C", 0.6667, 0.5, 0.0718], ["C", 0.8333, 0.8333, 0.0718], ["C", 0.6667, 1.0, 0.0718], ["C", 0.8333, 0.3333, 0.0718], ["C", 0.0, 0.6667, 0.0718], ["C", 0.0, 0.1667, 0.0718], ["Si", 0.1667, 0.5, 0.115], ["Si", 0.3333, 0.8333, 0.115], ["Si", 0.1667, 1.0, 0.115], ["Si", 0.3333, 0.3333, 0.115], ["Si", 0.5, 0.6667, 0.115], ["Si", 0.5, 0.1667, 0.115], ["Si", 0.6667, 0.5, 0.115], ["Si", 0.8333, 0.8333, 0.115], ["Si", 0.6667, 1.0, 0.115], ["Si", 0.8333, 0.3333, 0.115], ["Si", 0.0, 0.6667, 0.115], ["Si", 0.0, 0.1667, 0.115], ["C", 0.1667, 0.6667, 0.1295], ["C", 0.3333, 0.0, 0.1295], ["C", 0.1667, 0.1667, 0.1295], ["C", 0.3333, 0.5, 0.1295], ["C", 0.5, 0.8333, 0.1295], ["C", 0.5, 0.3333, 0.1295], ["C", 0.6667, 0.6667, 0.1295], ["C", 0.8333, 0.0, 0.1295], ["C", 0.6667, 0.1667, 0.1295], ["C", 0.8333, 0.5, 0.1295], ["C", 0.0, 0.8333, 0.1295], ["C", 0.0, 0.3333, 0.1295], ["Si", 0.1667, 0.6667, 0.1726], ["Si", 0.3333, 0.0, 0.1726], ["Si", 0.1667, 0.1667, 0.1726], ["Si", 0.3333, 0.5, 0.1726], ["Si", 0.5, 0.8333, 0.1726], ["Si", 0.5, 0.3333, 0.1726], ["Si", 0.6667, 0.6667, 0.1726], ["Si", 0.8333, 0.0, 0.1726], ["Si", 0.6667, 0.1667, 0.1726], ["Si", 0.8333, 0.5, 0.1726], ["Si", 0.0, 0.8333, 0.1726], ["Si", 0.0, 0.3333, 0.1726], ["C", 1.0, 0.5, 0.1868], ["C", 0.1667, 0.8333, 0.1868], ["C", 0.0, 0.0, 0.1868], ["C", 0.1667, 0.3333, 0.1868], ["C", 0.3333, 0.6667, 0.1868], ["C", 0.3333, 0.1667, 0.1868], ["C", 0.5, 0.5, 0.1868], ["C", 0.6667, 0.8333, 0.1868], ["C", 0.5, 1.0, 0.1868], ["C", 0.6667, 0.3333, 0.1868], ["C", 0.8333, 0.6667, 0.1868], ["C", 0.8333, 0.1667, 0.1868], ["Si", 1.0, 0.5, 0.2301], ["Si", 0.1667, 0.8333, 0.2301], ["Si", 0.0, 0.0, 0.2301], ["Si", 0.1667, 0.3333, 0.2301], ["Si", 0.3333, 0.6667, 0.2301], ["Si", 0.3333, 0.1667, 0.2301], ["Si", 0.5, 0.5, 0.2301], ["Si", 0.6667, 0.8333, 0.2301], ["Si", 0.5, 1.0, 0.2301], ["Si", 0.6667, 0.3333, 0.2301], ["Si", 0.8333, 0.6667, 0.2301], ["Si", 0.8333, 0.1667, 0.2301], ["C", 0.1667, 0.6667, 0.2445], ["C", 0.3333, 0.0, 0.2445], ["C", 0.1667, 0.1667, 0.2445], ["C", 0.3333, 0.5, 0.2445], ["C", 0.5, 0.8333, 0.2445], ["C", 0.5, 0.3333, 0.2445], ["C", 0.6667, 0.6667, 0.2445], ["C", 0.8333, 0.0, 0.2445], ["C", 0.6667, 0.1667, 0.2445], ["C", 0.8333, 0.5, 0.2445], ["C", 0.0, 0.8333, 0.2445], ["C", 0.0, 0.3333, 0.2445], ["H", 0.1667, 0.6667, 0.2689], ["H", 0.3333, 0.0, 0.2689], ["H", 0.1667, 0.1667, 0.2689], ["H", 0.3333, 0.5, 0.2689], ["H", 0.5, 0.8333, 0.2689], ["H", 0.5, 0.3333, 0.2689], ["H", 0.6667, 0.6667, 0.2689], ["H", 0.8333, 0.0, 0.2689], ["H", 0.6667, 0.1667, 0.2689], ["H", 0.8333, 0.5, 0.2689], ["H", 0.0, 0.8333, 0.2689], ["H", 0.0, 0.3333, 0.2689], ["O", 0.3458, 0.109, 0.7245], ["Zr", 0.5942, 0.4819, 0.8681], ["O", 0.8284, 0.1723, 0.6665], ["Zr", 0.8799, 0.9733, 0.7527], ["O", 0.847, 0.3867, 0.8471], ["Sc", 0.0226, 0.2065, 0.6916], ["O", 0.3778, 0.7599, 0.9073], ["O", 0.3168, 0.1067, 0.7789], ["O", 0.8484, 0.1506, 0.9614], ["O", 0.4271, 0.7196, 0.8354], ["O", 0.0272, 0.1576, 0.9078], ["O", 0.1447, 0.7958, 0.7857], ["Zr", 0.6278, 0.9377, 0.8167], ["O", 0.801, 0.636, 0.8618], ["O", 0.3255, 0.1724, 0.661], ["O", 0.9818, 0.8751, 0.8384], ["Zr", 0.5298, 0.787, 0.8781], ["Zr", 0.4811, 0.2156, 0.6913], ["O", 0.6575, 0.4351, 0.9087], ["O", 0.6898, 0.9367, 0.7334], ["O", 0.1815, 0.8396, 0.9618], ["O", 0.0954, 0.5971, 0.731], ["O", 0.003, 0.999, 0.9624], ["O", 0.9557, 0.3696, 0.7874], ["O", 0.8094, 0.1207, 0.8441], ["Zr", 0.2051, 0.3052, 0.8736], ["O", 0.7141, 0.9568, 0.8981], ["O", 0.2836, 0.0734, 0.8355], ["Sc", 0.8869, 0.9902, 0.8686], ["O", 0.1262, 0.6882, 0.8488], ["O", 0.5221, 0.5235, 0.6614], ["O", 0.5318, 0.9917, 0.8553], ["O", 0.5089, 0.6439, 0.7188], ["O", 0.4141, 0.868, 0.7225], ["Zr", 0.4937, 0.7682, 0.7508], ["Sc", 0.7898, 0.7179, 0.8161], ["O", 0.3805, 0.3969, 0.8461], ["O", 0.4804, 0.4775, 0.96], ["O", 0.1559, 0.8385, 0.6637], ["Zr", 0.9662, 0.6954, 0.7493], ["O", 0.4656, 0.9088, 0.7859], ["Sc", 0.8207, 0.9638, 0.9371], ["Zr", 0.354, 0.8994, 0.9338], ["O", 0.3708, 0.3734, 0.7821], ["O", 0.1773, 0.4514, 0.902], ["O", 0.992, 0.4991, 0.6661], ["O", 0.9461, 0.8919, 0.9031], ["Zr", 0.0383, 0.495, 0.8712], ["O", 0.8364, 0.6943, 0.6651], ["Sc", 0.132, 0.9687, 0.802], ["Zr", 0.7884, 0.3929, 0.8036], ["Sc", 0.2673, 0.2251, 0.7484], ["O", 0.0378, 0.067, 0.7208], ["O", 0.8079, 0.5201, 0.7222], ["Zr", 0.362, 0.4906, 0.6911], ["O", 0.9832, 0.4711, 0.9621], ["O", 0.3204, 0.2393, 0.9022], ["O", 0.6606, 0.8619, 0.6651], ["Sc", 0.4336, 0.2605, 0.8114], ["O", 0.5039, 0.9938, 0.9649], ["O", 0.1176, 0.4019, 0.8418], ["O", 0.4795, 0.3904, 0.7104], ["O", 0.6692, 0.3348, 0.9627], ["Sc", 0.008, 0.3099, 0.9344], ["O", 0.9387, 0.2891, 0.7218], ["O", 0.2138, 0.3678, 0.7236], ["O", 0.8414, 0.6508, 0.9622], ["O", 0.1826, 0.3577, 0.9614], ["O", 0.9277, 0.8494, 0.7792], ["Sc", 0.3631, 0.5498, 0.9341], ["O", 0.322, 0.653, 0.6672], ["Sc", 0.7074, 0.1982, 0.8739], ["O", 0.8017, 0.0512, 0.7889], ["O", 0.3387, 0.6777, 0.9631], ["Sc", 0.4655, 0.0696, 0.7544], ["Sc", 0.2207, 0.753, 0.6987], ["O", 0.1137, 0.8392, 0.7207], ["Sc", 0.3918, 0.073, 0.8706], ["O", 0.5994, 0.2377, 0.7883], ["Sc", 0.4358, 0.5483, 0.8073], ["Sc", 0.6297, 0.9968, 0.6932], ["Zr", 0.0195, 0.7849, 0.8752], ["Sc", 0.2654, 0.735, 0.8079], ["O", 0.5026, 0.1107, 0.9115], ["O", 0.6119, 0.5113, 0.8192], ["O", 0.6112, 0.7499, 0.7878], ["Zr", 0.8391, 0.5022, 0.9345], ["O", 0.182, 0.3443, 0.6626], ["O", 0.0692, 0.1438, 0.846], ["O", 0.8407, 0.7796, 0.7241], ["O", 0.7074, 0.8329, 0.8446], ["O", 0.6737, 0.3495, 0.6644], ["O", 0.5077, 0.5967, 0.8937], ["Sc", 0.6866, 0.5954, 0.7009], ["Sc", 0.143, 0.0559, 0.9262], ["O", 0.9958, 0.6199, 0.9033], ["O", 0.0031, 0.0327, 0.6619], ["Sc", 0.097, 0.4344, 0.7496], ["O", 0.855, 0.5867, 0.7896], ["O", 0.3193, 0.1446, 0.9614], ["Zr", 0.9843, 0.2166, 0.8125], ["O", 0.3037, 0.607, 0.7775], ["O", 0.2175, 0.9342, 0.9], ["O", 0.5618, 0.2727, 0.8556], ["O", 0.8719, 0.3351, 0.9044], ["Sc", 0.4915, 0.2787, 0.9339], ["O", 0.0744, 0.1486, 0.7796], ["Sc", 0.838, 0.3737, 0.6974], ["O", 0.6677, 0.8256, 0.9627], ["O", 0.4932, 0.0231, 0.6641], ["O", 0.6237, 0.1737, 0.7168], ["Sc", 0.0037, 0.882, 0.6898]]}, "structure_after_r2scan": {"lattice_angstrom": [[9.228, 5.328, 0.0], [-9.228, 5.328, 0.0], [0.0, 0.0, 43.772]], "sites_fractional": [["Si", 0.0001, 0.503, 0.6283], ["Si", 0.1659, 0.8358, 0.6261], ["Si", 0.9999, 0.006, 0.6248], ["Si", 0.1677, 0.3359, 0.6248], ["Si", 0.3318, 0.6656, 0.6285], ["Si", 0.3312, 0.1703, 0.6243], ["Si", 0.5069, 0.5065, 0.6236], ["Si", 0.6657, 0.8395, 0.6277], ["Si", 0.497, 0.0038, 0.6262], ["Si", 0.6692, 0.3385, 0.6262], ["Si", 0.8344, 0.6726, 0.6265], ["Si", 0.8327, 0.1685, 0.6274], ["C", 0.1669, 0.668, 0.6131], ["C", 0.3316, 0.0023, 0.6115], ["C", 0.166, 0.1702, 0.6105], ["C", 0.3354, 0.5029, 0.612], ["C", 0.4968, 0.8348, 0.6131], ["C", 0.5023, 0.3364, 0.6111], ["C", 0.6704, 0.675, 0.6115], ["C", 0.8321, 0.0036, 0.6119], ["C", 0.6672, 0.1697, 0.6125], ["C", 0.835, 0.5048, 0.6126], ["C", 0.0006, 0.8376, 0.6119], ["C", 0.9994, 0.3359, 0.6128], ["Si", 0.1668, 0.6666, 0.5693], ["Si", 0.3329, 0.9998, 0.5685], ["Si", 0.1663, 0.1671, 0.5679], ["Si", 0.3335, 0.5008, 0.5686], ["Si", 0.4989, 0.8331, 0.5694], ["Si", 0.5008, 0.3336, 0.5683], ["Si", 0.6679, 0.6688, 0.5686], ["Si", 0.8326, 0.0005, 0.5688], ["Si", 0.667, 0.167, 0.569], ["Si", 0.8338, 0.5009, 0.5691], ["Si", 0.9999, 0.8338, 0.5687], ["Si", 0.9994, 0.3335, 0.5691], ["C", 0.1667, 0.5, 0.5543], ["C", 0.3333, 0.8333, 0.5543], ["C", 0.1667, 1.0, 0.5543], ["C", 0.3333, 0.3333, 0.5543], ["C", 0.5, 0.6667, 0.5543], ["C", 0.5, 0.1667, 0.5543], ["C", 0.6667, 0.5, 0.5543], ["C", 0.8333, 0.8333, 0.5543], ["C", 0.6667, 1.0, 0.5543], ["C", 0.8333, 0.3333, 0.5543], ["C", 0.0, 0.6667, 0.5543], ["C", 0.0, 0.1667, 0.5543], ["Si", 0.1667, 0.5, 0.511], ["Si", 0.3333, 0.8333, 0.511], ["Si", 0.1667, 1.0, 0.511], ["Si", 0.3333, 0.3333, 0.511], ["Si", 0.5, 0.6667, 0.511], ["Si", 0.5, 0.1667, 0.511], ["Si", 0.6667, 0.5, 0.511], ["Si", 0.8333, 0.8333, 0.511], ["Si", 0.6667, 1.0, 0.511], ["Si", 0.8333, 0.3333, 0.511], ["Si", 0.0, 0.6667, 0.511], ["Si", 0.0, 0.1667, 0.511], ["C", 0.1667, 0.6667, 0.4966], ["C", 0.3333, 0.0, 0.4966], ["C", 0.1667, 0.1667, 0.4966], ["C", 0.3333, 0.5, 0.4966], ["C", 0.5, 0.8333, 0.4966], ["C", 0.5, 0.3333, 0.4966], ["C", 0.6667, 0.6667, 0.4966], ["C", 0.8333, 0.0, 0.4966], ["C", 0.6667, 0.1667, 0.4966], ["C", 0.8333, 0.5, 0.4966], ["C", 0.0, 0.8333, 0.4966], ["C", 0.0, 0.3333, 0.4966], ["Si", 0.1667, 0.6667, 0.4535], ["Si", 0.3333, 0.0, 0.4535], ["Si", 0.1667, 0.1667, 0.4535], ["Si", 0.3333, 0.5, 0.4535], ["Si", 0.5, 0.8333, 0.4535], ["Si", 0.5, 0.3333, 0.4535], ["Si", 0.6667, 0.6667, 0.4535], ["Si", 0.8333, 0.0, 0.4535], ["Si", 0.6667, 0.1667, 0.4535], ["Si", 0.8333, 0.5, 0.4535], ["Si", 0.0, 0.8333, 0.4535], ["Si", 0.0, 0.3333, 0.4535], ["C", 1.0, 0.5, 0.4392], ["C", 0.1667, 0.8333, 0.4392], ["C", 0.0, 0.0, 0.4392], ["C", 0.1667, 0.3333, 0.4392], ["C", 0.3333, 0.6667, 0.4392], ["C", 0.3333, 0.1667, 0.4392], ["C", 0.5, 0.5, 0.4392], ["C", 0.6667, 0.8333, 0.4392], ["C", 0.5, 1.0, 0.4392], ["C", 0.6667, 0.3333, 0.4392], ["C", 0.8333, 0.6667, 0.4392], ["C", 0.8333, 0.1667, 0.4392], ["Si", 1.0, 0.5, 0.396], ["Si", 0.1667, 0.8333, 0.396], ["Si", 0.0, 0.0, 0.396], ["Si", 0.1667, 0.3333, 0.396], ["Si", 0.3333, 0.6667, 0.396], ["Si", 0.3333, 0.1667, 0.396], ["Si", 0.5, 0.5, 0.396], ["Si", 0.6667, 0.8333, 0.396], ["Si", 0.5, 1.0, 0.396], ["Si", 0.6667, 0.3333, 0.396], ["Si", 0.8333, 0.6667, 0.396], ["Si", 0.8333, 0.1667, 0.396], ["C", 0.1667, 0.6667, 0.3816], ["C", 0.3333, 0.0, 0.3816], ["C", 0.1667, 0.1667, 0.3816], ["C", 0.3333, 0.5, 0.3816], ["C", 0.5, 0.8333, 0.3816], ["C", 0.5, 0.3333, 0.3816], ["C", 0.6667, 0.6667, 0.3816], ["C", 0.8333, 0.0, 0.3816], ["C", 0.6667, 0.1667, 0.3816], ["C", 0.8333, 0.5, 0.3816], ["C", 0.0, 0.8333, 0.3816], ["C", 0.0, 0.3333, 0.3816], ["H", 0.1667, 0.6667, 0.3571], ["H", 0.3333, 0.0, 0.3571], ["H", 0.1667, 0.1667, 0.3571], ["H", 0.3333, 0.5, 0.3571], ["H", 0.5, 0.8333, 0.3571], ["H", 0.5, 0.3333, 0.3571], ["H", 0.6667, 0.6667, 0.3571], ["H", 0.8333, 0.0, 0.3571], ["H", 0.6667, 0.1667, 0.3571], ["H", 0.8333, 0.5, 0.3571], ["H", 0.0, 0.8333, 0.3571], ["H", 0.0, 0.3333, 0.3571], ["Si", 0.9963, 0.4906, 0.9995], ["Si", 0.1665, 0.8306, 0.9993], ["Si", 0.9995, 0.9948, 0.0004], ["Si", 0.1709, 0.3357, 0.9995], ["Si", 0.3324, 0.666, 0.0008], ["Si", 0.3297, 0.1601, 0.9992], ["Si", 0.498, 0.4969, 0.9984], ["Si", 0.6641, 0.8274, 0.0002], ["Si", 0.4988, 0.9972, 0.0014], ["Si", 0.6658, 0.328, 0.001], ["Si", 0.8325, 0.6614, 0.9996], ["Si", 0.8344, 0.1582, 0.9994], ["C", 0.1627, 0.6616, 0.0134], ["C", 0.3314, 0.9966, 0.0148], ["C", 0.1662, 0.1653, 0.0134], ["C", 0.3347, 0.5002, 0.0144], ["C", 0.4993, 0.8309, 0.0148], ["C", 0.4976, 0.3289, 0.0132], ["C", 0.6658, 0.6615, 0.0136], ["C", 0.8325, 0.9939, 0.0146], ["C", 0.6688, 0.1628, 0.014], ["C", 0.8327, 0.4955, 0.0144], ["C", 0.9996, 0.8287, 0.0139], ["C", 0.9999, 0.3277, 0.0138], ["Si", 0.1655, 0.6656, 0.0571], ["Si", 0.3326, 0.9994, 0.0576], ["Si", 0.1666, 0.1667, 0.0571], ["Si", 0.3337, 0.5002, 0.0574], ["Si", 0.4999, 0.8328, 0.0577], ["Si", 0.4992, 0.3326, 0.057], ["Si", 0.6664, 0.6655, 0.0571], ["Si", 0.8332, 0.999, 0.0575], ["Si", 0.6674, 0.1659, 0.0574], ["Si", 0.8334, 0.4994, 0.0575], ["Si", 0.9999, 0.8323, 0.0573], ["Si", 0.9999, 0.3322, 0.0572], ["C", 0.1667, 0.5, 0.0718], ["C", 0.3333, 0.8333, 0.0718], ["C", 0.1667, 1.0, 0.0718], ["C", 0.3333, 0.3333, 0.0718], ["C", 0.5, 0.6667, 0.0718], ["C", 0.5, 0.1667, 0.0718], ["C", 0.6667, 0.5, 0.0718], ["C", 0.8333, 0.8333, 0.0718], ["C", 0.6667, 1.0, 0.0718], ["C", 0.8333, 0.3333, 0.0718], ["C", 0.0, 0.6667, 0.0718], ["C", 0.0, 0.1667, 0.0718], ["Si", 0.1667, 0.5, 0.115], ["Si", 0.3333, 0.8333, 0.115], ["Si", 0.1667, 1.0, 0.115], ["Si", 0.3333, 0.3333, 0.115], ["Si", 0.5, 0.6667, 0.115], ["Si", 0.5, 0.1667, 0.115], ["Si", 0.6667, 0.5, 0.115], ["Si", 0.8333, 0.8333, 0.115], ["Si", 0.6667, 1.0, 0.115], ["Si", 0.8333, 0.3333, 0.115], ["Si", 0.0, 0.6667, 0.115], ["Si", 0.0, 0.1667, 0.115], ["C", 0.1667, 0.6667, 0.1295], ["C", 0.3333, 0.0, 0.1295], ["C", 0.1667, 0.1667, 0.1295], ["C", 0.3333, 0.5, 0.1295], ["C", 0.5, 0.8333, 0.1295], ["C", 0.5, 0.3333, 0.1295], ["C", 0.6667, 0.6667, 0.1295], ["C", 0.8333, 0.0, 0.1295], ["C", 0.6667, 0.1667, 0.1295], ["C", 0.8333, 0.5, 0.1295], ["C", 0.0, 0.8333, 0.1295], ["C", 0.0, 0.3333, 0.1295], ["Si", 0.1667, 0.6667, 0.1726], ["Si", 0.3333, 0.0, 0.1726], ["Si", 0.1667, 0.1667, 0.1726], ["Si", 0.3333, 0.5, 0.1726], ["Si", 0.5, 0.8333, 0.1726], ["Si", 0.5, 0.3333, 0.1726], ["Si", 0.6667, 0.6667, 0.1726], ["Si", 0.8333, 0.0, 0.1726], ["Si", 0.6667, 0.1667, 0.1726], ["Si", 0.8333, 0.5, 0.1726], ["Si", 0.0, 0.8333, 0.1726], ["Si", 0.0, 0.3333, 0.1726], ["C", 1.0, 0.5, 0.1868], ["C", 0.1667, 0.8333, 0.1868], ["C", 0.0, 0.0, 0.1868], ["C", 0.1667, 0.3333, 0.1868], ["C", 0.3333, 0.6667, 0.1868], ["C", 0.3333, 0.1667, 0.1868], ["C", 0.5, 0.5, 0.1868], ["C", 0.6667, 0.8333, 0.1868], ["C", 0.5, 1.0, 0.1868], ["C", 0.6667, 0.3333, 0.1868], ["C", 0.8333, 0.6667, 0.1868], ["C", 0.8333, 0.1667, 0.1868], ["Si", 1.0, 0.5, 0.2301], ["Si", 0.1667, 0.8333, 0.2301], ["Si", 0.0, 0.0, 0.2301], ["Si", 0.1667, 0.3333, 0.2301], ["Si", 0.3333, 0.6667, 0.2301], ["Si", 0.3333, 0.1667, 0.2301], ["Si", 0.5, 0.5, 0.2301], ["Si", 0.6667, 0.8333, 0.2301], ["Si", 0.5, 1.0, 0.2301], ["Si", 0.6667, 0.3333, 0.2301], ["Si", 0.8333, 0.6667, 0.2301], ["Si", 0.8333, 0.1667, 0.2301], ["C", 0.1667, 0.6667, 0.2445], ["C", 0.3333, 0.0, 0.2445], ["C", 0.1667, 0.1667, 0.2445], ["C", 0.3333, 0.5, 0.2445], ["C", 0.5, 0.8333, 0.2445], ["C", 0.5, 0.3333, 0.2445], ["C", 0.6667, 0.6667, 0.2445], ["C", 0.8333, 0.0, 0.2445], ["C", 0.6667, 0.1667, 0.2445], ["C", 0.8333, 0.5, 0.2445], ["C", 0.0, 0.8333, 0.2445], ["C", 0.0, 0.3333, 0.2445], ["H", 0.1667, 0.6667, 0.2689], ["H", 0.3333, 0.0, 0.2689], ["H", 0.1667, 0.1667, 0.2689], ["H", 0.3333, 0.5, 0.2689], ["H", 0.5, 0.8333, 0.2689], ["H", 0.5, 0.3333, 0.2689], ["H", 0.6667, 0.6667, 0.2689], ["H", 0.8333, 0.0, 0.2689], ["H", 0.6667, 0.1667, 0.2689], ["H", 0.8333, 0.5, 0.2689], ["H", 0.0, 0.8333, 0.2689], ["H", 0.0, 0.3333, 0.2689], ["O", 0.3432, 0.0944, 0.7242], ["Zr", 0.5868, 0.4429, 0.8678], ["O", 0.8333, 0.1698, 0.666], ["Zr", 0.8659, 0.9336, 0.753], ["O", 0.8405, 0.3481, 0.8442], ["Sc", 0.0207, 0.1857, 0.6919], ["O", 0.3812, 0.7239, 0.9077], ["O", 0.3069, 0.0674, 0.7788], ["O", 0.8471, 0.1435, 0.9616], ["O", 0.4205, 0.6811, 0.8348], ["O", 0.0298, 0.1327, 0.9103], ["O", 0.1355, 0.7579, 0.7854], ["Zr", 0.6229, 0.9028, 0.816], ["O", 0.7961, 0.5983, 0.8616], ["O", 0.3303, 0.1771, 0.6613], ["O", 0.9732, 0.8381, 0.8384], ["Zr", 0.5272, 0.7496, 0.8768], ["Zr", 0.4818, 0.1946, 0.6909], ["O", 0.6483, 0.3954, 0.9088], ["O", 0.6809, 0.9087, 0.7333], ["O", 0.1782, 0.8386, 0.9614], ["O", 0.0972, 0.5743, 0.7303], ["O", 0.9991, 0.9864, 0.9629], ["O", 0.9623, 0.334, 0.7864], ["O", 0.8068, 0.0827, 0.8439], ["Zr", 0.2015, 0.2693, 0.8751], ["O", 0.7135, 0.9176, 0.8975], ["O", 0.2764, 0.0253, 0.8349], ["Sc", 0.8823, 0.9493, 0.8682], ["O", 0.1213, 0.6524, 0.8485], ["O", 0.5254, 0.5189, 0.6608], ["O", 0.5283, 0.9521, 0.8542], ["O", 0.4911, 0.6183, 0.7184], ["O", 0.4088, 0.8485, 0.7221], ["Zr", 0.4836, 0.7416, 0.7506], ["Sc", 0.7838, 0.6782, 0.8161], ["O", 0.3719, 0.3527, 0.8461], ["O", 0.4846, 0.4949, 0.9612], ["O", 0.157, 0.8324, 0.6637], ["Zr", 0.9615, 0.666, 0.7488], ["O", 0.4578, 0.8776, 0.786], ["Sc", 0.8215, 0.9564, 0.9374], ["Zr", 0.3471, 0.8565, 0.935], ["O", 0.3544, 0.3325, 0.783], ["O", 0.174, 0.4231, 0.9014], ["O", 0.9961, 0.4993, 0.6658], ["O", 0.9553, 0.8646, 0.9023], ["Zr", 0.0281, 0.4546, 0.8702], ["O", 0.838, 0.6844, 0.6643], ["Sc", 0.1217, 0.9304, 0.8019], ["Zr", 0.7887, 0.3507, 0.8004], ["Sc", 0.2453, 0.1822, 0.7499], ["O", 0.0251, 0.038, 0.7217], ["O", 0.8095, 0.4966, 0.721], ["Zr", 0.3618, 0.4592, 0.6908], ["O", 0.977, 0.4637, 0.9616], ["O", 0.3159, 0.1837, 0.9001], ["O", 0.6619, 0.8547, 0.6646], ["Sc", 0.4246, 0.221, 0.8117], ["O", 0.4908, 0.9987, 0.9641], ["O", 0.1136, 0.3642, 0.842], ["O", 0.492, 0.3787, 0.7086], ["O", 0.6679, 0.3253, 0.9633], ["Sc", 0.008, 0.2945, 0.934], ["O", 0.9399, 0.2728, 0.721], ["O", 0.2097, 0.3319, 0.7234], ["O", 0.8353, 0.6466, 0.9619], ["O", 0.1832, 0.3584, 0.9619], ["O", 0.9166, 0.8081, 0.7791], ["Sc", 0.3597, 0.5358, 0.9344], ["O", 0.3213, 0.6468, 0.6666], ["Sc", 0.7006, 0.1604, 0.873], ["O", 0.7962, 0.0218, 0.7884], ["O", 0.3325, 0.6768, 0.963], ["Sc", 0.4572, 0.0408, 0.7538], ["Sc", 0.2119, 0.7261, 0.6968], ["O", 0.107, 0.8136, 0.7206], ["Sc", 0.3844, 0.0346, 0.8707], ["O", 0.5908, 0.2026, 0.7875], ["Sc", 0.4266, 0.5124, 0.8072], ["Sc", 0.6166, 0.9708, 0.6939], ["Zr", 0.02, 0.7495, 0.8746], ["Sc", 0.261, 0.7041, 0.8079], ["O", 0.5138, 0.0704, 0.9085], ["O", 0.6003, 0.482, 0.8191], ["O", 0.6039, 0.7201, 0.7865], ["Zr", 0.8303, 0.4943, 0.9358], ["O", 0.1745, 0.3353, 0.6628], ["O", 0.0671, 0.1082, 0.8474], ["O", 0.8329, 0.7514, 0.7237], ["O", 0.7023, 0.7962, 0.8437], ["O", 0.6732, 0.3424, 0.6644], ["O", 0.4989, 0.5568, 0.8924], ["Sc", 0.6889, 0.5705, 0.6988], ["Sc", 0.1408, 0.0187, 0.9277], ["O", 0.9849, 0.5823, 0.9028], ["O", 0.0034, 0.0186, 0.6622], ["Sc", 0.101, 0.4127, 0.7491], ["O", 0.8449, 0.5441, 0.7887], ["O", 0.321, 0.147, 0.9613], ["Zr", 0.9814, 0.1794, 0.8134], ["O", 0.2958, 0.5753, 0.7772], ["O", 0.22, 0.8894, 0.9007], ["O", 0.5531, 0.2344, 0.8547], ["O", 0.8699, 0.2959, 0.9015], ["Sc", 0.4971, 0.2209, 0.9329], ["O", 0.0647, 0.0982, 0.7815], ["Sc", 0.8427, 0.3555, 0.6952], ["O", 0.6644, 0.8272, 0.9631], ["O", 0.4934, 0.017, 0.6638], ["O", 0.62, 0.1501, 0.7168], ["Sc", 0.0003, 0.8633, 0.6899]]}, "definitions": "The barrier for holes is the channel's valence edge less the insulator's, and that for electrons is the insulator's conduction edge less the channel's. By our own rule, the glass's valence edge passes over one filled level for every 20 anions, which in oxides usually puts it 0.2 to 0.7 eV under the highest, and with nitrogen can put it further. Its conduction edge passes over up to as many empty levels that are spread over fewer than ten atoms.", "run_times": ["r²SCAN and HSE06 on the channel's crystal (8 atoms): 8 s on 16 vCPUs (Intel Xeon).", "melt, quench and vibrations of the glass with PET-MAD, 6 runs (108 atoms): 1,836 to 2,384 s each on 4 vCPUs (AMD EPYC).", "r²SCAN relaxation of the glass in the DFT code, 6 runs (108 atoms): 117 to 609 s each on 16 vCPUs (AMD EPYC, Intel Xeon).", "levels of the glass in the DFT code, once with HSE06 and twice with dielectric-dependent PBE0, 6 runs (108 atoms): 247 to 283 s each on 16 vCPUs (AMD EPYC).", "melt and quench of the insulator on the channel with PET-MAD, 10 runs (280 atoms): 888 to 2,321 s each on 16 vCPUs (AMD EPYC, Intel Xeon).", "r²SCAN relaxation of the stack in the DFT code, 10 runs (376 atoms): 186 to 505 s each on 16 vCPUs (AMD EPYC, Intel Xeon)."]}